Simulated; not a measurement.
{"material": "amorphous SiO₂/largely crystalline HfO₂ with an oxide layer of 75% Rb and 25% Ge", "family": "dipole layers between amorphous silica and largely crystalline hafnia", "design": {"dopant": "Rb", "codopant": "Ge", "share": 25}, "added_cations_1e14_per_cm2": {"Ge": 1.81, "Rb": 5.44}, "method": "Learned potentials made this structure. NEP89 quenched the two films, and PET-MAD relaxed them, and then, with every mass set to 25 u, melted the middle of the stack at 5000 K, held it at 3200 K for 4.5 ps, cooled it to 1400 K in 9 ps and then to 100 K, and relaxed it. r²SCAN at 500 eV (PAW, Γ point, dipole correction) then relaxed it for up to 12 steps, towards 0.12 eV/Å. Atoms tagged 0 stayed where the potentials put them, and those tagged 2 moved as one body. The undoped stacks' and crystalline oxides' values were calculated beforehand in the DFT code, with the same PAW files. A threshold shift is the vacuum step of a blank, which is the same stack with a layer of HfO₂, less this stack's.", "check_against_measurements": "This method missed its check: for six elements, differences between mean shifts were 0.32 V off, where 0.25 was allowed and predicting no change gives 0.44. That supports a large change's direction, and not its size. The other quantities are unchecked. No measured shift was compared for Ge. No measured shift was compared for Rb.", "limits": "There is no silicon channel, gate metal or fixed charge, and the layer was put at the interface by hand. The potentials have no explicit long-range electrostatics. PET-MAD's energies favour large dipoles more than r²SCAN's do, so it probably exaggerates differences between layers. The slab's free faces can set its gap. The melt's height is fixed by an assumed volume for each oxide, which the added thickness mostly repeats.", "note": "This is one small glass. Its step scatters from glass to glass by 0.6 to 1.2 V, depending on the layer, so only the mean of many is a prediction. A state's shares are as the DFT code divides it among the atoms, and another division would give other shares.", "zero_of_the_shifts": "The blank only adds HfO₂ to HfO₂, which should shift nothing, yet its vacuum step lies 0.26 ± 0.05 V from that of the stack with no layer, for an unknown cause. So the zero of these shifts is unsure by about that much, and those from the blank were mostly more negative than the measured ones.", "threshold_shift_of_all_cells_V": {"mean": -1.638, "standard_error": 0.102, "cells": 123, "mean_from_the_stack_with_no_layer": -1.373}, "r2SCAN": {"vacuum_step_hafnia_less_silica_eV": 1.769, "slab_gap_eV": 2.179, "highest_filled_state_shares": {"Si": 0.0, "O": 0.95, "Hf": 0.05, "Rb": 0.0, "Ge": 0.0}, "lowest_empty_state_shares": {"Si": 0.32, "O": 0.67, "Hf": 0.0, "Rb": 0.01, "Ge": 0.0}, "threshold_shift_V": -3.016, "largest_force_left_eV_per_angstrom": 0.067, "dopants": {"Ge": {"effective_coordination_number": 3.97, "oxygen_bond_angstrom": 1.763, "share_of_its_oxygens_on_Si": 0.25, "share_of_its_oxygens_on_Hf": 0.75}, "Rb": {"effective_coordination_number": 5.5, "oxygen_bond_angstrom": 2.887, "share_of_its_oxygens_on_Si": 0.47, "share_of_its_oxygens_on_Hf": 0.53}}, "Si_O_Si_bridges": 47, "oxygens_on_one_Si": 3, "O_O_bonds": 0}, "structure_from_the_learned_potentials": {"cell_angstrom": [10.5, 10.5, 29.0], "elements": "Si O O O O O O Si O Si O O Si O Si Si O O O O O O O Si O Si Si Si O Si O O Si O Si O O O Si Si O O O O O O Si Si O O O O O O Si Si O O O O O Si Si O O O O Si O Si O Si Hf O O Hf O O Hf Hf Hf O O Hf O O Hf O O O O O O Hf Hf O O Hf O O O O O O O O Hf O O Hf O O Hf Hf O O Hf O O O O O O Hf O Hf O O O Hf O O O Hf Hf Hf Hf O O O O O Hf Hf O Rb Rb O O Ge Rb O Rb O O Rb Rb Ge O", "tags": "111010101010111010011001010101100011111010010110000111001101001101000001211112221112221121212212111211121112221221221211222121111212212121212222111111111111111", "positions_angstrom": [[7.618, 4.227, 11.818], [2.794, 10.393, 10.925], [2.739, 7.872, 11.481], [4.388, 4.452, 5.963], [2.983, 8.604, 13.98], [7.135, 4.186, 5.895], [2.235, 2.354, 11.694], [8.097, 5.47, 6.271], [7.078, 2.682, 12.077], [2.338, 1.19, 5.707], [6.507, 1.383, 9.718], [5.652, 2.505, 7.34], [5.856, 7.511, 9.477], [7.265, 6.718, 9.563], [0.033, 5.363, 12.762], [0.326, 8.301, 8.332], [8.446, 8.898, 11.607], [5.387, 7.601, 7.94], [7.51, 8.94, 6.874], [6.67, 0.104, 12.097], [4.11, 6.375, 13.056], [2.685, 3.723, 7.675], [7.8, 0.941, 7.464], [0.783, 2.933, 11.092], [9.202, 10.196, 5.318], [6.261, 1.502, 11.345], [0.176, 9.542, 5.65], [2.715, 7.318, 13.018], [9.549, 5.746, 5.57], [3.284, 1.42, 10.922], [9.92, 6.718, 11.876], [5.148, 8.707, 5.678], [6.307, 1.23, 8.112], [0.181, 9.492, 7.264], [1.949, 9.043, 10.75], [6.339, 5.205, 12.243], [9.685, 8.111, 9.469], [4.919, 6.693, 10.518], [7.366, 5.213, 8.979], [5.132, 10.328, 5.935], [8.914, 4.643, 12.607], [1.743, 5.409, 5.735], [5.978, 4.854, 8.176], [0.835, 4.477, 11.604], [0.517, 6.892, 7.542], [3.494, 1.851, 9.368], [5.394, 6.507, 12.076], [0.481, 6.482, 5.968], [0.49, 7.967, 5.182], [2.345, 2.781, 5.249], [3.814, 0.568, 5.389], [6.178, 8.976, 10.119], [1.674, 8.708, 9.179], [10.043, 2.105, 11.518], [2.765, 4.144, 6.105], [6.256, 7.944, 6.61], [7.738, 4.228, 10.179], [6.188, 7.897, 12.514], [8.501, 5.274, 7.846], [4.69, 1.665, 11.673], [6.557, 0.323, 5.272], [7.849, 10.387, 6.203], [6.848, 9.07, 11.6], [0.47, 9.172, 11.445], [1.267, 0.123, 5.077], [1.03, 2.683, 9.422], [5.297, 0.058, 7.56], [2.272, 2.344, 8.42], [1.971, 1.234, 7.29], [5.749, 4.013, 6.786], [7.004, 6.656, 5.991], [9.767, 8.095, 11.126], [9.958, 2.2, 23.488], [7.076, 0.478, 20.322], [1.872, 7.548, 20.247], [0.378, 5.828, 19.867], [9.514, 4.531, 16.858], [3.56, 3.949, 23.914], [2.117, 7.448, 22.392], [4.708, 5.698, 23.48], [2.969, 3.994, 18.35], [4.185, 5.628, 17.991], [2.983, 0.157, 16.308], [9.956, 5.7, 23.496], [5.958, 5.698, 21.895], [6.0, 0.447, 23.862], [0.383, 2.171, 19.77], [1.837, 0.468, 20.286], [8.808, 7.451, 23.923], [0.138, 2.16, 15.499], [8.811, 0.456, 23.922], [4.042, 9.133, 18.366], [8.809, 3.948, 23.918], [4.706, 9.195, 23.486], [0.419, 9.151, 19.856], [0.707, 9.193, 21.911], [6.942, 2.195, 18.192], [8.28, 3.859, 18.398], [4.577, 4.013, 19.893], [0.751, 3.951, 23.86], [7.014, 7.453, 20.305], [7.14, 3.888, 20.246], [9.136, 10.302, 16.932], [3.235, 9.196, 22.098], [9.891, 7.479, 19.428], [1.515, 1.84, 18.139], [3.084, 7.292, 18.482], [8.487, 2.201, 22.098], [0.751, 0.45, 23.861], [7.373, 7.45, 22.389], [9.49, 2.1, 18.217], [3.559, 7.448, 23.913], [9.958, 9.199, 23.498], [5.862, 5.696, 19.714], [8.486, 9.202, 22.111], [3.232, 5.698, 22.097], [8.132, 0.485, 18.566], [0.714, 2.199, 21.905], [1.84, 3.774, 20.113], [6.765, 9.542, 18.133], [0.706, 5.703, 21.909], [3.238, 2.197, 22.104], [6.0, 3.955, 23.861], [5.585, 2.261, 19.786], [3.56, 0.446, 23.917], [5.697, 9.107, 19.766], [9.741, 0.276, 19.882], [9.794, 4.12, 19.749], [4.092, 2.219, 18.148], [7.374, 0.451, 22.394], [4.592, 7.297, 19.872], [8.485, 5.701, 22.108], [5.999, 7.444, 23.857], [0.401, 0.622, 16.751], [7.371, 3.951, 22.389], [3.078, 0.416, 18.566], [4.706, 2.198, 23.493], [1.295, 9.599, 18.131], [5.96, 2.204, 21.91], [1.974, 3.999, 16.485], [0.75, 7.45, 23.87], [5.961, 9.194, 21.904], [2.122, 3.948, 22.388], [2.123, 0.447, 22.39], [1.447, 6.396, 13.258], [3.047, 3.871, 13.945], [9.466, 0.567, 13.531], [4.58, 0.48, 19.979], [7.06, 5.426, 18.111], [2.393, 9.138, 15.602], [9.986, 7.396, 16.539], [0.741, 9.66, 15.331], [9.518, 0.647, 9.496], [0.153, 4.712, 14.307], [1.624, 5.77, 18.383], [5.62, 0.908, 16.018], [5.873, 7.1, 16.198], [0.315, 3.878, 15.876], [2.701, 7.678, 16.489]]}, "structure_after_r2SCAN": {"cell_angstrom": [10.5, 10.5, 29.0], "elements": "Si O O O O O O Si O Si O O Si O Si Si O O O O O O O Si O Si Si Si O Si O O Si O Si O O O Si Si O O O O O O Si Si O O O O O O Si Si O O O O O Si Si O O O O Si O Si O Si Hf O O Hf O O Hf Hf Hf O O Hf O O Hf O O O O O O Hf Hf O O Hf O O O O O O O O Hf O O Hf O O Hf Hf O O Hf O O O O O O Hf O Hf O O O Hf O O O Hf Hf Hf Hf O O O O O Hf Hf O Rb Rb O O Ge Rb O Rb O O Rb Rb Ge O", "tags": "111010101010111010011001010101100011111010010110000111001101001101000001211112221112221121212212111211121112221221221211222121111212212121212222111111111111111", "positions_angstrom": [[7.536, 4.193, 11.796], [2.782, 10.346, 10.932], [2.666, 7.771, 11.386], [4.388, 4.452, 5.963], [2.799, 8.552, 13.855], [7.135, 4.186, 5.895], [2.146, 2.31, 11.662], [8.097, 5.47, 6.271], [7.008, 2.65, 12.06], [2.338, 1.19, 5.707], [6.474, 1.36, 9.715], [5.652, 2.505, 7.34], [5.83, 7.488, 9.477], [7.249, 6.708, 9.562], [-0.036, 5.295, 12.689], [0.326, 8.301, 8.332], [8.383, 8.858, 11.543], [5.387, 7.601, 7.94], [7.51, 8.94, 6.874], [6.596, 0.063, 12.076], [4.028, 6.333, 13.005], [2.685, 3.723, 7.675], [7.8, 0.941, 7.464], [0.708, 2.898, 11.037], [9.202, 10.196, 5.318], [6.198, 1.468, 11.342], [0.176, 9.542, 5.65], [2.611, 7.239, 12.938], [9.549, 5.746, 5.57], [3.225, 1.389, 10.926], [9.86, 6.678, 11.797], [5.148, 8.707, 5.678], [6.307, 1.23, 8.112], [0.181, 9.492, 7.264], [1.915, 9.01, 10.741], [6.25, 5.16, 12.197], [9.654, 8.12, 9.424], [4.88, 6.655, 10.479], [7.362, 5.206, 8.983], [5.132, 10.328, 5.935], [8.816, 4.656, 12.558], [1.743, 5.409, 5.735], [5.978, 4.854, 8.176], [0.723, 4.45, 11.47], [0.517, 6.892, 7.542], [3.47, 1.83, 9.374], [5.319, 6.468, 12.049], [0.481, 6.482, 5.968], [0.49, 7.967, 5.182], [2.345, 2.781, 5.249], [3.814, 0.568, 5.389], [6.124, 8.961, 10.093], [1.666, 8.726, 9.154], [9.95, 2.081, 11.432], [2.765, 4.144, 6.105], [6.256, 7.944, 6.61], [7.685, 4.185, 10.155], [6.124, 7.858, 12.477], [8.501, 5.274, 7.846], [4.632, 1.643, 11.669], [6.557, 0.323, 5.272], [7.849, 10.387, 6.203], [6.79, 9.034, 11.577], [0.424, 9.148, 11.403], [1.267, 0.123, 5.077], [0.998, 2.646, 9.372], [5.297, 0.058, 7.56], [2.272, 2.344, 8.42], [1.971, 1.234, 7.29], [5.749, 4.013, 6.786], [7.004, 6.656, 5.991], [9.722, 8.066, 11.088], [9.443, 1.886, 23.207], [6.582, 0.181, 20.016], [1.372, 7.242, 19.958], [-0.103, 5.52, 19.588], [9.115, 4.243, 16.582], [3.045, 3.635, 23.634], [1.602, 7.134, 22.112], [4.193, 5.383, 23.2], [2.538, 3.702, 18.178], [3.748, 5.345, 17.742], [2.536, -0.064, 16.13], [9.441, 5.385, 23.216], [5.443, 5.384, 21.615], [5.485, 0.133, 23.581], [-0.12, 1.863, 19.516], [1.321, 0.138, 20.012], [8.293, 7.136, 23.642], [-0.262, 1.915, 15.272], [8.296, 0.142, 23.642], [3.56, 8.831, 18.104], [8.294, 3.634, 23.637], [4.191, 8.881, 23.206], [-0.076, 8.833, 19.582], [0.192, 8.879, 21.63], [6.459, 1.885, 17.882], [7.798, 3.549, 18.12], [4.094, 3.713, 19.654], [0.236, 3.637, 23.58], [6.516, 7.146, 19.992], [6.653, 3.567, 19.94], [8.628, 10.043, 16.578], [2.72, 8.882, 21.818], [9.411, 7.161, 19.116], [1.027, 1.528, 17.907], [2.606, 6.988, 18.226], [7.972, 1.886, 21.818], [0.236, 0.135, 23.58], [6.858, 7.136, 22.109], [9.014, 1.79, 17.935], [3.044, 7.133, 23.633], [9.443, 8.885, 23.217], [5.381, 5.402, 19.432], [7.971, 8.888, 21.831], [2.717, 5.384, 21.817], [7.634, 0.177, 18.258], [0.199, 1.884, 21.625], [1.334, 3.468, 19.864], [6.261, 9.24, 17.831], [0.191, 5.388, 21.628], [2.723, 1.882, 21.824], [5.485, 3.64, 23.581], [5.115, 1.946, 19.518], [3.045, 0.132, 23.637], [5.207, 8.806, 19.501], [9.237, -0.056, 19.559], [9.305, 3.823, 19.461], [3.627, 1.912, 17.927], [6.859, 0.136, 22.114], [4.088, 6.999, 19.621], [7.97, 5.387, 21.827], [5.484, 7.13, 23.576], [-0.083, 0.347, 16.534], [6.856, 3.637, 22.108], [2.604, 0.123, 18.342], [4.191, 1.884, 23.213], [0.799, 9.285, 17.839], [5.445, 1.89, 21.63], [1.633, 3.651, 16.288], [0.235, 7.136, 23.59], [5.446, 8.88, 21.623], [1.607, 3.633, 22.108], [1.608, 0.132, 22.11], [1.362, 6.295, 13.152], [2.936, 3.867, 14.013], [9.253, 0.448, 13.363], [4.089, 0.17, 19.742], [6.587, 5.104, 17.805], [1.977, 8.922, 15.438], [9.573, 7.097, 16.249], [0.341, 9.419, 15.049], [9.506, 0.589, 9.485], [0.1, 4.564, 14.176], [1.172, 5.448, 18.118], [5.127, 0.614, 15.763], [5.515, 7.037, 16.126], [-0.017, 3.605, 15.695], [2.233, 7.392, 16.208]]}, "run_times": ["melt and quench of 2 cells with the learned potential PET-MAD, 64 runs (159 atoms): 2,054 to 6,371 s each on 4 vCPUs (AMD EPYC, Intel Xeon).", "r²SCAN relaxation, 125 runs (159 atoms): 105 to 773 s each on 16 vCPUs (AMD EPYC, Intel Xeon).", "HSE06 single point, 4 runs (159 atoms): 440 to 1,208 s each on 16 vCPUs (AMD EPYC, Intel Xeon)."]}